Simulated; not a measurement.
{"formula": "ScIr", "space_group": "Pm-3m", "property": "plasma frequency and Fermi velocity", "method": {"name": "r²SCAN", "program": "The DFT code and BoltzTraP2 26.3.1", "known_error": "In our tests on 28 metals, its plasma frequencies missed the measured ones by 13% in the median and were mostly too high, most of all in the magnets Fe and FeSn, at 1.7 and 2.6 times the measured."}, "notes": ["BoltzTraP2 interpolated the bands from 1360 irreducible k-points. The sums over the Fermi surface are at 300 K, without spin–orbit coupling. The plasma frequency is Drude's, unscreened. All electrons are taken to have one mean free path λ, which isn't calculated. Correlations that make electrons heavier are left out."], "values": {"plasma_frequency_eV": 3.57, "rms_fermi_velocity_1e5_m_per_s": 6.76, "resistivity_times_mean_free_path_1e-16_ohm_m2": 29.4}, "structure": {"cell": {"a": 3.212}, "sites": [["Sc", "1a", 0, 0, 0], ["Ir", "1b", 0.5, 0.5, 0.5]], "relaxed_in": "r²SCAN", "starting_structure": "a measured one from the Crystallography Open Database"}, "ground_state": {"method": "r²SCAN", "program": "dft", "energy_above_hull_meV_per_atom": 0, "magnetic_order": "none"}, "run_times": {"this_property": ["r²SCAN single point with band energies, 7 runs (2 atoms, 1,372 k-points): from 2 s (bands at 320 k-points) to 12 s (bands at 1,360 k-points) on 4 vCPUs, summing to 36 s.", "BoltzTraP2, band interpolation and Boltzmann transport, 4 runs (2 atoms, 4 bands): from 6 s (91 irreducible k-points) to 26 s (1,360 irreducible k-points) on 4 vCPUs (Intel Xeon), summing to 49 s.", "Together these used 5.7 vCPU-minutes."]}}